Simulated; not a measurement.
{"film": "amorphous Ga₂O₃", "defect": "one N in place of an O", "series": "N atoms in place of O in amorphous Ga₂O₃, from site to site", "method": "Plane-wave PAW DFT in our DFT code, at the one k-point (¼, ¼, ¼) and at the film's own fixed lattice. r²SCAN found the structures, with the middle of a smooth cutoff at 330 eV in the searches and then at 540 eV. HSE06, DD-PBE0 and HISS are single points at those structures, at 510 eV. DD-PBE0 has 1/ε∞ = 0.307 of exact exchange, by the film's calculated ε∞, and HISS is a double range-separated hybrid. An even number of electrons was relaxed without spin, and then tested for a lower magnetic state in r²SCAN, but not in the hybrids. \"HSE06, relaxed\" is no single point, but has each structure converged again in HSE06. At each charge DFT relaxed starting structures about the site. Where a first round of those gave a form of the wanted sort, with an even number of electrons, a learned potential proposed more. The lowest form of that sort was taken, which needn't be the lowest in the cell. Where hops were searched, it then settled, step by step, into any lower minimum that it reaches with its charge kept, either over less than 0.2 eV or, if that minimum is no hop away, by a way no higher than its lowest hop. The film wasn't annealed about it. At −1 it's the ion N³⁻ at the chosen O's site, or within 2.5 Å of it. At 0 that N has one hole, and at +1 it's bonded to a neighbouring O, wherever the two then lie. A lone N with two holes, or one that is bonded to several O, wasn't searched. A single hole counts as trapped if two atoms have at least 0.45 of its spin in r²SCAN, by Hirshfeld's moments. r²SCAN tends to spread a hole, and to distort the film too little about it. It may find none where a hybrid would, and the hybrids' single points may bind one too weakly. That, or a missed form, would make the correlation energy U too low. A formation energy has the Fermi level at the same method's conduction edge, counts N from ½N₂ and O from ½O₂ at rest, and has Kumagai and Oba's correction for a charge's images. A level (q/q′) is the Fermi level at which those charges' lowest forms tie. Unless they say otherwise, levels are counted from the same method's conduction edge in the perfect cell, with its atoms at rest, so a positive one is in the band. The valence edge is that cell's highest filled level, and a level under it means that the holes would rather be in the band. Two charges' forms may lie at different places, and what is calculated from both then includes the energy of that move. The edges are from a 2×2×2 mesh through Γ. Electrons that spread over more than a quarter of the atoms are the band's, and give no value. Atoms' charges and spins, lengths and harmonic wavenumbers are r²SCAN's, the last with all but the defect's own atoms held. A free energy adds the ideal gases, those atoms' modes and an O₂'s spin states, less the chosen O's three modes for each O of the film that those atoms include or replace, and no other change in the film's vibrations or edges. To see whether the glass itself had relaxed, each of r²SCAN's forms was undone and relaxed, which can miss a gain. A form one hop away wasn't, and may include one. It's the end of a hop that was recorded, and others may end lower. In, Ga and Zn count as bonded to O, F or N within 2.65, 2.35 and 2.5 Å, and to Cl within 0.35 more. Two anions are bonded within 2.1 Å, or 2.3 with Cl. A metal's count of O leaves out an added O₂. Its bond to O is broken or made if it passes that length by 0.15 Å on both sides. Coordinates are in Å from the middle of the defect's anions, or from the O that has most of a lone hole, as are a form's distances to the chosen site and to other forms. The film's change leaves out any atom that is added or taken out, with its bonds.", "film's_making": "The film is modelled by 8 cubic, periodic and stoichiometric cells of 180 atoms, with no surface and no hydrogen of their own. A learned potential cooled each from a melt, at 10 K/ps from 1,900 to 700 K, at no pressure. r²SCAN relaxed the cells to zero pressure, though a cube keeps a shear stress of about 1 GPa, and aged them: it put a vacancy (neutral, and +2) or a proton at each O, or a hydride beside each metal atom, relaxed, undid that and relaxed again, and kept any form that was over 0.04 eV lower with no O–O or metal–metal bond. A wider search can still find lower ones. A sputtered or ALD film isn't made so, and its structure may differ.", "known_errors": "At 30 sites of ten such defects in three compositions, r²SCAN's search was repeated with up to twice the starts and other random shakes. Of their 55 forms, 51 kept their energy within 0.05 eV. The other four differed by 0.3 to 0.5 eV (20 to 35% of r²SCAN's mean gap), two each way, so a search can miss a lower form. In cells four times as large, relaxed again in r²SCAN at the lower cutoff and with no new search, 55 formation energies moved by 0.13 eV, and 39 levels by 0.12 (root mean squares; both about 9% of that gap). Those of charged added O, of two holes and of two trapped electrons moved by up to 0.5. At the same structures, 16 r²SCAN levels differed in VASP by 0.04 eV, and 47 formation energies by 0.08 (root mean squares; 3 and 6% of that gap). From each method's conduction edge, 27 two-electron levels of added O, and of N, F or Cl in an O's place, lay on average 0.60 eV higher in r²SCAN than in the RPA with G₀W₀'s edge, and 0.42 higher in HSE06 (20 and 14% of G₀W₀'s gap). DD-PBE0's and HISS's differed from the RPA's by 2 and 4% of it (root mean squares).", "lab_check": "No energy or level of this defect in an amorphous film was compared with a measurement, so those and their trends with composition are unchecked. In crystals, the enthalpies of making Zn₃N₂, GaN and InN from their metals' oxides and N₂, with O₂ given off, were compared with measured ones, at 298 K and with r²SCAN's harmonic modes. HSE06's were 8% too low (0.39 eV for each N; a root mean square), which misses our bar of 0.2 eV, DD-PBE0's 8%, r²SCAN's 6% and HISS's 3%. HSE06's changes between metals were off by 22% of the measured changes, within our bar of 50%. In crystalline ZnO, the (0/−1) level's depth under the conduction edge was compared with a measured optical threshold. HSE06's was 45% too shallow (0.95 eV), which misses our bar of 0.3 eV, r²SCAN's 72%, DD-PBE0's 30% and HISS's 27%, though a threshold can overstate a level's depth. There HSE06 puts most of the neutral form's hole on N, as is observed. The level's change between oxides is unchecked. HSE06's gap of amorphous InGaZnO₄ is 21% under measured ones, and DD-PBE0's and HISS's are 8 to 9% over.", "cell": {"atoms": "Ga72 O108", "side_Å": 12.95, "film's_density_g/cm³": 5.26}, "site": "cell 1, site 108 (Ga3), an O that was chosen at random, apart from its cell's others", "that_O_in_the_perfect_film": {"its_metals_(and_how_many_O_each_has)": "Ga at 1.81 Å (5 O), Ga at 1.89 Å (5 O), Ga at 1.90 Å (4 O)", "Bader_charge_e": -1.32, "electron's_potential_energy_over_the_mean_at_O_eV": -0.1, "atoms_within_3.5_Å_of_it_xyz": "O 0.00 0.00 0.00; Ga 0.19 -0.83 1.60; Ga -1.57 0.21 -1.03; Ga 1.12 0.94 -1.22; O -0.42 1.12 -2.23; O 1.93 0.60 1.67; O -1.77 -1.32 1.77; O -2.68 0.88 0.37; O 1.10 2.61 -0.41; O -1.87 -1.64 -1.51; O 1.99 -0.33 -2.20; O 0.86 -2.75 -1.10; Ga 1.51 2.38 1.37; O 0.95 -2.56 1.66; O -0.10 -0.13 3.31; Ga -2.70 0.25 2.13"}, "cell's_gap_eV": {"r²SCAN": 2.5, "HSE06": 3.66, "DD-PBE0": 4.97, "HISS": 4.72, "HSE06, relaxed": 3.69}, "calculated_static_permittivity_in_the_correction": 11.1, "charges": [{"charge": "+1", "starting_structures": "33, of which 1 shared their charge with a band, or had no bond to hold it", "it_is": "N bonded to an O", "bonds": ["O–N at 1.485 Å"], "its_anions": [{"atom": "O", "its_metals_(and_how_many_O_each_has)": "Ga at 1.86 Å (4 O)", "Bader_charge_e": -0.86}, {"atom": "N", "its_metals_(and_how_many_O_each_has)": "Ga at 1.90 Å (3 O), Ga at 2.00 Å (3 O), Ga at 2.03 Å (4 O)", "Bader_charge_e": -0.95}], "from_the_chosen_site_Å": 1.05, "film's_change": {"furthest_move": "O by 2.20 Å", "move_over_0.5_Å": "1 O and 2 Ga", "bonds_broken": "2 Ga–O", "bonds_made": "1 Ga–O"}, "atoms_within_3.5_Å_xyz": "O -0.12 0.56 0.48; N 0.12 -0.56 -0.48; Ga -0.09 -1.84 0.91; Ga 1.10 1.97 0.49; Ga 1.17 0.22 -1.99; Ga -1.53 -0.53 -1.67; O 1.12 1.96 -1.35; O 0.04 -0.97 2.54; O -2.75 0.04 -0.33; O -0.40 0.27 -2.97; O -1.94 -2.16 1.17; Ga -2.80 -0.52 1.42; Ga -0.36 0.84 3.06; O 0.44 2.32 2.19", "its_own_atoms'_wavenumbers_cm⁻¹": [876, 750, 545, 484, 350, 245], "highest_filled_Kohn–Sham_level,_where_it's_over_the_valence_edge_and_lies_at_the_defect,_from_the_conduction_edge_eV": {"r²SCAN": -2.28, "HSE06": -3.38, "DD-PBE0": -4.65, "HISS": -4.36, "HSE06, relaxed": -3.35}, "formation_energy_eV": {"r²SCAN": 5.9, "HSE06": 6.05, "DD-PBE0": 6.65, "HISS": 6.75, "HSE06, relaxed": 6.07}, "of_which_the_images'_correction_in_r²SCAN_eV": 0.13, "to_add_for_a_free_energy_eV": {"against": "1 bar of N₂ and 0.2 bar of O₂", "100 °C": -0.06}}, {"charge": "0", "starting_structures": "6, of which 1 shared their charge with a band, or had no bond to hold it", "its_anions": [{"atom": "N", "its_metals_(and_how_many_O_each_has)": "Ga at 1.86 Å (3 O), Ga at 1.94 Å (4 O), Ga at 1.94 Å (3 O)", "Bader_charge_e": -1.15, "spin": 0.79}], "atoms_with_at_least_0.1_of_the_hole's_spin": [{"atom": "N", "its_metals_(and_how_many_O_each_has)": "Ga at 1.86 Å (3 O), Ga at 1.94 Å (4 O), Ga at 1.94 Å (3 O)", "Bader_charge_e": -1.15, "spin": 0.79, "is_the_defect's_own_atom": true}], "from_the_chosen_site_Å": 0.1, "film's_change": {"furthest_move": "Ga by 0.17 Å"}, "atoms_within_3.5_Å_xyz": "N 0.00 0.00 0.00; Ga 0.01 -0.87 1.65; Ga -1.62 0.31 -1.03; Ga 1.10 1.03 -1.23; O -0.46 1.22 -2.24; O 1.93 0.75 1.73; O -1.93 -1.57 -1.49; O 1.04 2.68 -0.39; O -2.72 0.96 0.41; O 0.78 -2.62 -1.05; O -1.90 -1.28 1.84; O 1.95 -0.25 -2.24; O 0.86 -2.54 1.71; Ga 1.50 2.49 1.39; O -0.15 -0.08 3.31", "formation_energy_eV": {"r²SCAN": 4.64, "HSE06": 4.71, "DD-PBE0": 4.72, "HISS": 4.79, "HSE06, relaxed": 4.7}}, {"charge": "−1", "starting_structures": "22", "it_is": "a nitride ion", "its_anions": [{"atom": "N", "its_metals_(and_how_many_O_each_has)": "Ga at 1.79 Å (3 O), Ga at 1.86 Å (3 O), Ga at 1.86 Å (4 O)", "Bader_charge_e": -1.63}], "from_the_chosen_site_Å": 0.25, "film's_change": {"furthest_move": "O by 0.16 Å"}, "atoms_within_3.5_Å_xyz": "N 0.00 0.00 0.00; Ga 0.13 -1.06 1.44; Ga 1.11 0.68 -1.32; Ga -1.51 0.05 -1.09; O -0.37 0.88 -2.45; O 2.03 0.41 1.65; O 1.21 2.44 -0.62; Ga 1.49 2.09 1.17; O -2.76 0.64 0.25; O -1.82 -1.57 1.69; O -1.86 -1.83 -1.64; O 2.02 -0.54 -2.37; O -0.11 -0.38 3.18; O 0.94 -2.78 1.53; O 0.87 -2.96 -1.25; Ga -2.70 0.03 1.99", "its_own_atoms'_wavenumbers_cm⁻¹": [922, 662, 261], "highest_filled_Kohn–Sham_level,_where_it's_over_the_valence_edge_and_lies_at_the_defect,_from_the_conduction_edge_eV": {"r²SCAN": -1.28, "HSE06": -2.21, "DD-PBE0": -3.42, "HISS": -3.04, "HSE06, relaxed": -2.21}, "formation_energy_eV": {"r²SCAN": 3.61, "HSE06": 3.32, "DD-PBE0": 2.81, "HISS": 3.05, "HSE06, relaxed": 3.3}, "of_which_the_images'_correction_in_r²SCAN_eV": 0.14, "to_add_for_a_free_energy_eV": {"against": "1 bar of N₂ and 0.2 bar of O₂", "100 °C": -0.06}}], "between_the_charges'_forms_in_r²SCAN_Å": {"+1 and 0": 1.1, "+1 and −1": 0.8, "0 and −1": 0.3}, "levels_from_the_conduction_edge_eV": {"(+1/−1)": {"r²SCAN": -1.15, "HSE06": -1.36, "DD-PBE0": -1.92, "HISS": -1.85, "HSE06, relaxed": -1.39}, "(+1/0)": {"r²SCAN": -1.26, "HSE06": -1.34, "DD-PBE0": -1.93, "HISS": -1.96, "HSE06, relaxed": -1.36}, "(0/−1)": {"r²SCAN": -1.03, "HSE06": -1.38, "DD-PBE0": -1.9, "HISS": -1.73, "HSE06, relaxed": -1.41}}, "those_levels_over_the_valence_edge_eV": {"(+1/−1)": {"r²SCAN": 1.36, "HSE06": 2.3, "DD-PBE0": 3.05, "HISS": 2.88, "HSE06, relaxed": 2.31}, "(+1/0)": {"r²SCAN": 1.24, "HSE06": 2.32, "DD-PBE0": 3.03, "HISS": 2.76, "HSE06, relaxed": 2.33}, "(0/−1)": {"r²SCAN": 1.48, "HSE06": 2.28, "DD-PBE0": 3.06, "HISS": 2.99, "HSE06, relaxed": 2.29}}, "correlation_energy_U,_the_second_electron's_level_less_the_first's_eV": {"r²SCAN": 0.24, "HSE06": -0.04, "DD-PBE0": 0.03, "HISS": 0.23, "HSE06, relaxed": -0.04}, "stablest_of_these_charges_at_the_conduction_edge,_before_any_hop": {"r²SCAN": "−1", "HSE06": "−1", "DD-PBE0": "−1", "HISS": "−1", "HSE06, relaxed": "−1"}, "those_methods_agree_on_it": true, "formation_energy_of_this_site's_bare_vacancy,_before_any_settling_elsewhere,_by_charge_eV": {"+2": {"r²SCAN": 6.23, "HSE06": 6.64, "DD-PBE0": 7.87, "HISS": 7.94, "HSE06, relaxed": 6.68}, "0": {"r²SCAN": 3.72, "HSE06": 3.59, "DD-PBE0": 3.74, "HISS": 4.07, "HSE06, relaxed": 3.58}}, "energy_of_filling_it_from_½N₂,_with_electrons_at_the_conduction_edge_eV": {"from charge 0 to −1": {"r²SCAN": -0.11, "HSE06": -0.27, "DD-PBE0": -0.92, "HISS": -1.02, "HSE06, relaxed": -0.29}, "from charge +2 to −1": {"r²SCAN": -2.62, "HSE06": -3.32, "DD-PBE0": -5.06, "HISS": -4.89, "HSE06, relaxed": -3.38}}, "note_on_the_runs": "A run of rough relaxations has up to four, with the time of all and the steps of the longest.", "run_times": ["rough r²SCAN relaxations of a search, in our DFT code, 30 runs (180 atoms): 75 to 1,495 s each on 4 vCPUs (AMD EPYC, Intel Xeon).", "relaxations with a learned potential, and not DFT, 2 runs (180 atoms): 3 to 7 s each on one shared H100.", "r²SCAN relaxation and single point, in our DFT code, 3 runs (180 atoms): 236 to 942 s each on 8 vCPUs (AMD EPYC, Intel Xeon).", "single points in HSE06, DD-PBE0, HISS, with the search for lower states, in our DFT code, 3 runs (180 atoms): 42 to 119 s each on one H100.", "HSE06 relaxation and single point, in our DFT code, 3 runs (180 atoms): 22 to 49 s each on one H100.", "r²SCAN force constants by finite differences, in our DFT code, 2 runs (180 atoms): 240 to 831 s each on 8 vCPUs (AMD EPYC, Intel Xeon).", "the molecule N₂ in each method, with its modes, in our DFT code (2 atoms): 323 s on 8 vCPUs (Intel Xeon).", "the molecule O₂ in each method, in our DFT code (2 atoms): 46 s on one H200.", "r²SCAN force constants by finite differences, in our DFT code (180 atoms): 10 s on one H200.", "rough r²SCAN relaxations of a search, in our DFT code (180 atoms): 8 s on one H200.", "r²SCAN relaxation and single point, in our DFT code (180 atoms): 22 s on one H200.", "single points in HSE06, DD-PBE0, HISS, with the search for lower states, in our DFT code (180 atoms): 41 s on one H200.", "HSE06 relaxation and single point, in our DFT code (180 atoms): 21 s on one H200.", "single points in r²SCAN, HSE06, DD-PBE0, HISS, with the search for lower states, in our DFT code (180 atoms): 126 s on one H200.", "single points in HSE06, with the search for lower states, in our DFT code (180 atoms): 99 s on one H200."]}